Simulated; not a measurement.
{"series": "RhCl(CO)2* → Rh(CO)2* + Cl* on RhAl(110)", "what_changes": "the layer that covers the face", "about": "These values are gathered from the members' own records, and the series may have further members that aren't given here. A pair of members is compared in the methods that have both. The methods disagree on it if two put it in opposite orders, each by more than any stated margin, and it's otherwise too close to tell if one is within that margin. Signs are counted likewise. A percentage is null where the mean size is within the margin. Agreement between methods doesn't show that they're right.", "quantities": [{"quantity": "the top above the free molecule, in eV", "methods_and_checks": ["Plane-wave PAW DFT. rev-vdW-DF2 made the structures and vibrations, from starts that learned potentials proposed, and r²SCAN+rVV10, optB88-vdW and RPBE are single points on those structures. optB88-vdW is close kin to rev-vdW-DF2, so their agreement shows little. RPBE has no dispersion, so it binds large fragments too weakly, to the slab and to each other. A star marks what is adsorbed. Energies are electronic, with no zero-point energy unless they say so. PET-MAD ran with D3 dispersion. A covered cell keeps its whole layer, and no barrier to getting through that is counted. Against 15 barriers of small molecules on Ru, Rh, Ir and NiAl, derived from measurements (three are those of functionals that match molecular beams, one of them RPBE), the mean absolute error was 0.41 eV (46% of the mean size) in rev-vdW-DF2, 0.50 (55%) in r²SCAN+rVV10, 0.35 (39%) in optB88-vdW and 0.16 (18%) in RPBE. On average rev-vdW-DF2 put the 7 from the gas 0.56 eV (77%) too low, the 5 splittings on the surface 0.29 eV (31%) too low and the 3 recombinations 0.28 eV (22%) too high. In rev-vdW-DF2, 29 differences between them of over 0.2 eV (0.87 on average) were 58% off, and 86% had the right sign. So rev-vdW-DF2 missed our pass mark (0.2 eV and 25%, with differences under 50% off and 85% right in sign). RPBE met it. Trends between faces are barely tested. No measured case had a halogen, a precursor or a large ligand, or was on Mo or a silicide. That check is of clean faces. Among spectators only two values were checked, water's binding among O on Ru and CO's barrier to burning among O on Rh (with 0.44 of a layer, against the measured 0.5), and the mean absolute error was 0.18 eV (20% of the mean size) in rev-vdW-DF2, 0.33 (37%) in r²SCAN+rVV10, 0.18 (21%) in optB88-vdW and 0.27 (30%) in RPBE. These are too few for a pass."], "members": [{"member": "none", "note": "In DFT a rough band between a minimum of the reactants and one of the products showed no saddle above both, so the top is the highest minimum on it.", "rev-vdW-DF2": -3.2, "r²SCAN+rVV10": -3.6, "optB88-vdW": -3.15, "RPBE": -1.77}, {"member": "CH3CH(CH2)CH3*, 3 in the cell, or 3.0 a nm² (CH3CH(CH2)CH3 is isobutyl, C4H9)", "note": "Its own record lists doubts.", "rev-vdW-DF2": -3.06, "r²SCAN+rVV10": -3.46, "optB88-vdW": -3.13, "RPBE": -0.88}, {"member": "C2H5*, 4 in the cell, or 4.0 a nm²", "note": "Its own record lists doubts.", "rev-vdW-DF2": -2.94, "r²SCAN+rVV10": -3.28, "optB88-vdW": -2.97, "RPBE": -0.8}, {"member": "CH3*, 6 in the cell, or 5.9 a nm²", "note": "On the lowest proposed path DFT found no saddle, and its start relaxed straight to the products. Its own record lists doubts.", "rev-vdW-DF2": -2.71, "r²SCAN+rVV10": -2.93, "optB88-vdW": -2.73, "RPBE": -0.69}, {"member": "Cl*, 6 in the cell, or 5.9 a nm²", "note": "Its own record lists doubts.", "rev-vdW-DF2": -2.15, "r²SCAN+rVV10": -2.24, "optB88-vdW": -2.18, "RPBE": -0.21}, {"member": "H*, 12 in the cell, or 11.9 a nm²", "note": "Its own record lists doubts.", "rev-vdW-DF2": -2.37, "r²SCAN+rVV10": -2.54, "optB88-vdW": -2.35, "RPBE": -1.16}, {"member": "Al*, 16 in the cell, or 15.8 a nm²", "note": "On the lowest proposed path DFT found no saddle, and its start relaxed straight to the products. Its own record lists doubts.", "rev-vdW-DF2": -3.89, "r²SCAN+rVV10": -4.03, "optB88-vdW": -4.12, "RPBE": -2.38}, {"member": "Rh*, 16 in the cell, or 15.8 a nm²", "note": "Its own record lists doubts.", "rev-vdW-DF2": -3.98, "r²SCAN+rVV10": -4.5, "optB88-vdW": -3.89, "RPBE": -2.2}], "agreement": {"margin": 0.05, "all methods but RPBE": {"on_each_member's_sign": {"agree": 8, "disagree": 0}, "on_each_pair's_order": {"agree": 26, "disagree": 1, "too_close_to_tell": 1}}, "all methods": {"on_each_member's_sign": {"agree": 8, "disagree": 0}, "on_each_pair's_order": {"agree": 23, "disagree": 4, "too_close_to_tell": 1}}, "r²SCAN+rVV10 against rev-vdW-DF2": {"on_each_member's_sign": {"agree": 8, "disagree": 0}, "on_each_pair's_order": {"agree": 28, "disagree": 0}, "mean_difference": -0.285, "mean_absolute_difference_as_percent_of_the_mean_size": 9.4, "mean_absolute_difference_in_changes_between_members_as_percent_of_their_mean_size": 23.3}, "optB88-vdW against rev-vdW-DF2": {"on_each_member's_sign": {"agree": 8, "disagree": 0}, "on_each_pair's_order": {"agree": 26, "disagree": 1, "too_close_to_tell": 1}, "mean_difference": -0.0275, "mean_absolute_difference_as_percent_of_the_mean_size": 2.2, "mean_absolute_difference_in_changes_between_members_as_percent_of_their_mean_size": 13.6}, "RPBE against rev-vdW-DF2": {"on_each_member's_sign": {"agree": 8, "disagree": 0}, "on_each_pair's_order": {"agree": 24, "disagree": 4}, "mean_difference": 1.78, "mean_absolute_difference_as_percent_of_the_mean_size": 58.5, "mean_absolute_difference_in_changes_between_members_as_percent_of_their_mean_size": 54.7}}}]}